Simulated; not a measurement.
{"formula": "NaTi8O13", "space_group": "P1", "property": "band gap", "method": {"name": "HSE06, without phonons or spin–orbit coupling", "program": "dft", "known_error": "In our tests on seven magnetic oxides of Ti or V, HSE06's gap was 0.9 to 2.2 eV wider than the measured one."}, "notes": ["Whether the gap is direct is judged in the zone of the magnetic cell, which is twice as large as the crystal's primitive cell and folds its bands.", "HSE06 can hold up moments and open a false gap in a compound that is really a metal, as many with one d electron or a mixed valence are.", "The remaining notes are on the crystal's structure and ground state.", "r²SCAN+U can choose the wrong magnetic order, or give one to a crystal that really has none.", "A U can give moments to a compound with one d electron that really has none, as it does the metal SrVO₃, and VO₂, whose ions really pair.", "With a U, an order of the d orbitals can distort a crystal far more than it really does."], "caution": "The crystal's structure or ground state is in some doubt; see the notes after the results.", "structure": {"cell": {"a": 6.502, "b": 6.518, "c": 6.606, "alpha": 74.38, "beta": 74.8, "gamma": 75.14}, "sites": [["Na", "1a", 0, 0, 0], ["Ti", "1a", 0.2569, 0.4062, 0.5875], ["Ti", "1a", 0.322, 0.2176, 0.1708], ["Ti", "1a", 0.452, 0.8091, 0.5172], ["Ti", "1a", 0.5265, 0.6293, 0.1263], ["Ti", "1a", 0.6407, 0.348, 0.7806], ["Ti", "1a", 0.7279, 0.1621, 0.405], ["Ti", "1a", 0.862, 0.7533, 0.7167], ["Ti", "1a", 0.9129, 0.5435, 0.3129], ["O", "1a", 0.0118, 0.2222, 0.2719], ["O", "1a", 0.1798, 0.7167, 0.628], ["O", "1a", 0.237, 0.5143, 0.2531], ["O", "1a", 0.3227, 0.2879, 0.8847], ["O", "1a", 0.4003, 0.1329, 0.4943], ["O", "1a", 0.4043, 0.9082, 0.2034], ["O", "1a", 0.5555, 0.6731, 0.8073], ["O", "1a", 0.5822, 0.4869, 0.4549], ["O", "1a", 0.6233, 0.2917, 0.1038], ["O", "1a", 0.7711, 0.069, 0.7204], ["O", "1a", 0.7762, 0.8409, 0.4141], ["O", "1a", 0.8447, 0.673, 0.0411], ["O", "1a", 0.9404, 0.4415, 0.6398]], "relaxed_in": "r²SCAN+U (U = 1.4 eV on Ti)", "starting_structure": "a calculated one from the Materials Project"}, "values": {"band_gap_eV": 1.6, "gap_type": "direct", "least_direct_gap_eV": 1.6, "sizes_of_the_largest_moments_within_atomic_spheres_μB": {"Ti": 0.66}}, "ground_state": {"method": "r²SCAN+U", "program": "dft", "energy_above_hull_meV_per_atom": 39, "band_gap_eV": 0.9, "magnetic_order": "antiferromagnetic"}, "notes_on_the_results": {"notes": ["The remaining notes are on the crystal's structure and ground state.", "The crystal's relaxation began in space group R-3 with 22 atoms in the primitive cell, and didn't keep that symmetry.", "Against the structure on which the magnetic orders were first compared, the lowest one's relaxation strains the crystal by up to 1.8% and shifts atoms by up to 0.56 Å."]}, "run_times": {"this_property": ["HSE06 single point with band energies (44 atoms, 18 k-points, bands at 6 k-points, spin-polarised): 3.0 min on 32 vCPUs (AMD EPYC)."]}}